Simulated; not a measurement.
{"formula": "Ba3MnU2S9", "space_group": "P-3m1", "property": "a calculation that gave no result", "of": {"calculation": "a fit to the energies of spin orders", "settings": {"transition": "Néel"}}, "method": {"name": "a fit to the energies of spin orders, for the crystal as relaxed in r²SCAN+rVV10", "program": "The DFT code for the ground state"}, "notes": ["The remaining notes are on the crystal's structure and ground state.", "A partly filled 5f shell has several states in r²SCAN, and a calculation can end in one that is up to 0.1 eV per atom above the lowest, with another gap and another ranking of the magnetic orders.", "The ground state's moments on uranium are the spins alone, without the orbital moments that spin–orbit coupling brings. The real moments on uranium, and their order, may be quite different, or they may vanish.", "r²SCAN puts the filled 5f levels of uranium too high and the empty ones too low, so the real gap may be much wider than r²SCAN's.", "r²SCAN+rVV10 can choose the wrong magnetic order, or give one to a crystal that really has none."], "caution": "Some of these results are doubtful; see the notes after them.", "structure": {"cell": {"a": 7.142, "c": 8.816}, "sites": [["Ba", "1a", 0, 0, 0], ["Ba", "2d", "1/3", "2/3", 0.3438], ["Mn", "1b", 0, 0, 0.5], ["U", "2d", "1/3", "2/3", 0.8188], ["S", "3e", 0.5, 0, 0], ["S", "6i", 0.1621, 0.8379, 0.6618]], "relaxed_in": "r²SCAN+rVV10", "starting_structure": "a calculated one from the Alexandria database"}, "ground_state": {"method": "r²SCAN+rVV10", "program": "dft", "energy_above_hull_meV_per_atom": 0, "magnetic_order": "antiferromagnetic"}, "notes_on_the_results": {"notes": ["Those differ slightly, which adds to the error of any difference between the runs, and can by itself fail a check.", "The calculation in r²SCAN+rVV10 gave no ordering temperature. The couplings were to be fitted to the energies of collinear orders. 14 runs were made, in cells of up to 30 atoms, of which 5 are left out, for moments that changed their sizes or directions. The k-meshes have 24 to 64 points. That leaves too few to fix the couplings, so there are no values. Spins that turn over or change size with their order don't follow a Heisenberg model."]}, "run_times": {"this_calculation": ["r²SCAN+rVV10 single point, 12 runs (spin-polarised): from 13 s (15 atoms, 4×4×4 k-mesh) to 57 s (30 atoms, 24 k-points) on 16 vCPUs (Intel Xeon), summing to 5.7 min.", "r²SCAN+rVV10 single point, 2 runs (spin-polarised): 26 s (15 atoms, 4×4×4 k-mesh) and 57 s (30 atoms, 36 k-points) on 16 vCPUs (Intel Xeon).", "Together these used 1.9 vCPU-hours."]}}